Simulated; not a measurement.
{"formula": "BaAu4Sn", "space_group": "C2/m", "property": "electric field gradients and quadrupole couplings", "method": {"name": "r²SCAN", "program": "dft", "known_error": "These runs use's own PAW data, which differ from the ground state's."}, "notes": ["The gradients are for atoms at rest. Vzz is the tensor's principal value of largest size. A coupling is the size of eQVzz/h, for the isotope's tabulated quadrupole moment Q (Stone, IAEA, INDC(NDS)-0833, 2021). A site's number counts its element's sites in the structure's order.", "Spin–orbit coupling is left out, which can move the gradients at and beside Au and Sn. In our tests it moved some heavy elements' by next to nothing, and Bi's in Bi₂Se₃ by over half."], "caution": "Some of these results are doubtful; see the notes after them.", "structure": {"cell": {"a": 11.037, "b": 7.824, "c": 7.063, "beta": 108.06}, "sites": [["Ba", "4i", 0.1645, 0, 0.7708], ["Au", "4g", 0, 0.2601, 0], ["Au", "4i", 0.1531, 0, 0.2497], ["Au", "8j", 0.1216, 0.307, 0.4184], ["Sn", "4i", 0.4044, 0, 0.245]], "relaxed_in": "r²SCAN", "starting_structure": "a calculated one from the Alexandria database"}, "values": {"sites": {"Ba": {"Vzz_1e21_V_per_m2": -7.41, "asymmetry": 0.21, "isotope": "137Ba", "quadrupole_coupling_size_MHz": 42.3, "highest_NQR_line_MHz": 21.3}, "Au1": {"Vzz_1e21_V_per_m2": -20.0, "asymmetry": 0.58, "Vzz_axis": "towards a neighbouring Au", "isotope": "197Au", "quadrupole_coupling_size_MHz": 264, "highest_NQR_line_MHz": 139}, "Au2": {"Vzz_1e21_V_per_m2": -19.7, "asymmetry": 0.91, "Vzz_axis": "along b", "isotope": "197Au", "quadrupole_coupling_size_MHz": 260, "highest_NQR_line_MHz": 147}, "Au3": {"Vzz_1e21_V_per_m2": 26.0, "asymmetry": 0.23, "Vzz_axis": "at 78° to its shortest bond (to Au)", "isotope": "197Au", "quadrupole_coupling_size_MHz": 344, "highest_NQR_line_MHz": 173}, "Sn": {"Vzz_1e21_V_per_m2": 6.18, "asymmetry": 0.55}}}, "ground_state": {"method": "r²SCAN", "program": "dft", "energy_above_hull_meV_per_atom": 59, "magnetic_order": "none"}, "notes_on_the_results": {"notes": ["By Löwdin's projections in the DFT code, Au1's d orbitals hold 9.73 electrons, and dxy + dx²−y² − (dxz + dyz)/2 − dz² is +0.02, with z along the axis of Vzz; Au2's d orbitals hold 9.72 electrons, and dxy + dx²−y² − (dxz + dyz)/2 − dz² is 0.00, with z along the axis of Vzz; Au3's d orbitals hold 9.69 electrons, and dxy + dx²−y² − (dxz + dyz)/2 − dz² is −0.05, with z along the axis of Vzz. These counts move charge from anions to cations, so they compare only between sites with like neighbours, and to about 0.03 electron. A positive imbalance makes Vzz more positive, but uneven p orbitals, which aren't counted, often outweigh it.", "The gradient at Au1, Au2 and Au3 is less sure than the known error says. Those of linear gold(I) were 11 to 38% too small, and those of square-planar gold(III) up to 1.9 mm/s off, most of all where the measured one is near zero.", "At Ba and Sn, a coarser mesh of k-points may change the gradient by up to a quarter, or by 0.04 × 10²¹ V/m² where it is small.", "Where the asymmetry is near 1, Vzz's sign and axis say little."]}, "run_times": {"this_property": ["r²SCAN single point with electric field gradients (12 atoms, 648 k-points): 3.1 min on 16 vCPUs (Intel Xeon).", "r²SCAN single point with electric field gradients on a coarser k-mesh as a check (12 atoms, 384 k-points): 2.1 min on 4 vCPUs (Intel Xeon).", "r²SCAN single point (12 atoms, 384 k-points): 35 s on 16 vCPUs (Intel Xeon).", "Together these used 68 vCPU-minutes."]}}